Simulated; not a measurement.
{"material": "amorphous SiO₂", "defect": "Cl in place of O", "method": "These results are calculated by density functional theory, in the hybrid HSE06 unless a key names another functional. The film is modelled by 6 periodic cells, with no surface, which were chosen from 12 for a low energy, a wide gap and few dangling bonds. First the learned potential PET-MAD-S 1.6 quenched them from the melt at about 80 K/ps, with springs to keep hot anions from pairing. r²SCAN then aged each by keeping whichever of over 100 local disturbances lowered it, and r²SCAN+rVV10 relaxed it to zero stress. Plain r²SCAN then relaxed its atoms once more. Each site is a random O atom of a cell. The film only relaxes about the defect, and isn't melted or annealed with it, so an impurity that was there during growth may be bonded otherwise. Our plane-wave PAW DFT code relaxed each charge at fixed volume and spin, first in r²SCAN (500 eV) from distorted starts and from the neighbouring charges' structures, and then in HSE06 (450 eV) from the best of those, at the k-point (¼, ¼, ¼), with Γ too for the band edges. Spin–orbit coupling and zero-point motion are left out. Charged cells have Kumagai and Oba's correction, and vertical levels that of Gake et al., both in our own code, with the film's dielectric constants from perturbation theory in r²SCAN, at Γ in one to three of its cells.", "known_error": "In our tests, mostly on vacancies, H and main-group guests in oxides and nitrides, a site's thermodynamic level in HSE06 moved by 0.05 eV in VASP at the same structures (root mean square), by 0.2 in a cell four times as large, and by 0.2 with 60% more starts, which moved a mean of six sites by 0.1. Most hardly moved, and a few by 1 eV or more. Those starts moved HSE06's vertical levels by 0.4 eV, and formation energies in both HSE06 and r²SCAN by 0.2, apart from two sites in Si₃N₄. Where we compared them, HSE06's gaps of such cells lay from about 1.5 eV under measured ones (SiO₂ and AlN) to about 1 over (Nb₂O₅), so whether a level near an edge is in a real film's gap isn't settled.", "check_against_measurements": "In HSE06, eleven vertical levels in amorphous oxides were 0.9 eV from measured absorption, photoemission and detrapping energies (root mean square), which misses our bar of 0.6, though an absorption also has the attraction that these leave out. The error in a change was 1.2 eV, against 2.1 for predicting none. HSE06's thermodynamic levels in two silicate glasses failed against redox potentials in melts: under 80% of pairs were in order, and changes were worse than predicting none. A melt compensates each charge and these cells don't, and the errors follow the defect's charge, by about 1 eV for each unit.", "warnings": ["Some of these results are doubtful; see the notes after them."], "definitions": "A level is the Fermi level at which two relaxed charges are equal in energy, whatever barrier lies between them. A vertical level keeps the atoms of its first charge, and has no attraction between electron and hole. Each method's edges are its own highest filled and lowest empty levels of the same cell with nothing added. They can be tail states, and they and the film's own traps can lie on the miscoordinated atoms that a fast quench leaves. U is the level at which a charge gains an electron less that at which it loses one. It is given only at sites where every carrier is on or beside the defect, so its mean needn't be the difference of the mean levels. A carrier counts as spread if under about half of it lies in a sphere of 15 atoms' volume. So small a cell can't hold a shallow, hydrogen-like state. A state with no unpaired electron is spin-restricted. Each method has its own state of each charge, which is the lowest that it found, except that one with a spread carrier has to be 0.7 eV lower to count, and one with a carrier trapped elsewhere 0.5 eV. Charges that weren't tried can be lower, as the film itself can trap further carriers. A bond is any contact within 0.45 Å of the covalent radii's sum that no third atom bridges at over 80°. Formation energies have the Fermi level at the method's own valence edge, and exchange atoms with Cl₂ molecules and O₂ molecules. They leave out what the glass itself gained, where undoing the defect shows a gain.", "charges_tried": ["+1", "0", "−1"], "sites": 6, "levels": [{"charges": "+1/0", "above_valence_edge_in_hse06_ev": {"mean": 5.0, "standard_deviation": 0.2, "sites": 6}, "below_conduction_edge_in_hse06_ev": {"mean": 2.49, "standard_deviation": 0.2, "sites": 6}, "above_valence_edge_by_site_in_hse06_ev": [5.11, 4.83, 5.35, 4.98, 4.88, 4.86], "above_valence_edge_where_all_carriers_are_on_or_beside_the_defect_in_hse06_ev": {"mean": 5.11, "standard_deviation": 0.25, "sites": 3}, "above_valence_edge_in_r2scan_ev": {"mean": 4.04, "standard_deviation": 0.21, "sites": 6}, "notes_on_hse06": ["At 3 of the 6 sites the spin changes on the atoms beside the Cl, and hardly on the Cl itself.", "At 3 of the 6 sites a carrier lies mainly on the film's atoms beyond the defect's first neighbours at charge 0, in a trap that the film has anyway or that the defect made."]}, {"charges": "0/−1", "above_valence_edge_in_hse06_ev": {"mean": 4.75, "standard_deviation": 0.78, "sites": 6}, "below_conduction_edge_in_hse06_ev": {"mean": 2.74, "standard_deviation": 0.8, "sites": 6}, "above_valence_edge_by_site_in_hse06_ev": [4.05, 4.75, 3.78, 5.99, 4.96, 4.99], "above_valence_edge_where_all_carriers_are_on_or_beside_the_defect_in_hse06_ev": {"mean": 4.27, "standard_deviation": 0.64, "sites": 3}, "above_valence_edge_in_r2scan_ev": {"mean": 3.9, "standard_deviation": 0.79, "sites": 6}, "notes_on_hse06": ["At 3 of the 6 sites the spin changes on the atoms beside the Cl, and hardly on the Cl itself.", "At 2 of the 6 sites a carrier lies mainly on the film's atoms beyond the defect's first neighbours at charge 0, in a trap that the film has anyway or that the defect made.", "At 1 of the 6 sites a carrier lies mainly on the film's atoms beyond the defect's first neighbours at charge 0 and −1, in a trap that the film has anyway or that the defect made."]}, {"charges": "+1/−1", "above_valence_edge_in_hse06_ev": {"mean": 4.88, "standard_deviation": 0.34, "sites": 6}, "below_conduction_edge_in_hse06_ev": {"mean": 2.62, "standard_deviation": 0.36, "sites": 6}, "above_valence_edge_by_site_in_hse06_ev": [4.58, 4.79, 4.56, 5.49, 4.92, 4.92], "above_valence_edge_where_all_carriers_are_on_or_beside_the_defect_in_hse06_ev": {"mean": 4.76, "standard_deviation": 0.18, "sites": 5}, "above_valence_edge_in_r2scan_ev": {"mean": 3.97, "standard_deviation": 0.34, "sites": 6}, "notes_on_hse06": ["At 1 of the 6 sites a carrier lies mainly on the film's atoms beyond the defect's first neighbours at charge −1, in a trap that the film has anyway or that the defect made."]}], "vertical_levels": [{"from_charge": "+1", "to_charge": "0", "above_valence_edge_in_hse06_ev": {"mean": 7.32, "sites": 1}, "below_conduction_edge_in_hse06_ev": {"mean": 0.17, "sites": 1}, "above_valence_edge_by_site_in_hse06_ev": [null, null, null, null, null, 7.32], "notes_on_hse06": ["At 5 of the 6 sites there is no value, as a carrier lay away from the defect, the orbital nearest the gap wasn't the defect's, the changed state wasn't found on it, or a calculation failed. The mean leaves such sites out."]}, {"from_charge": "0", "to_charge": "+1", "above_valence_edge_in_hse06_ev": {"mean": 2.17, "standard_deviation": 0.2, "sites": 3}, "below_conduction_edge_in_hse06_ev": {"mean": 5.34, "standard_deviation": 0.23, "sites": 3}, "above_valence_edge_by_site_in_hse06_ev": [2.04, null, 2.39, null, null, 2.07], "notes_on_hse06": ["At 3 of the 6 sites there is no value, as a carrier lay away from the defect, the orbital nearest the gap wasn't the defect's, the changed state wasn't found on it, or a calculation failed. The mean leaves such sites out."]}, {"from_charge": "0", "to_charge": "−1", "above_valence_edge_in_hse06_ev": {"mean": 7.44, "standard_deviation": 0.05, "sites": 3}, "below_conduction_edge_in_hse06_ev": {"mean": 0.07, "standard_deviation": 0.07, "sites": 3}, "above_valence_edge_by_site_in_hse06_ev": [7.45, null, 7.49, null, null, 7.39], "notes_on_hse06": ["At 3 of the 6 sites there is no value, as a carrier lay away from the defect, the orbital nearest the gap wasn't the defect's, the changed state wasn't found on it, or a calculation failed. The mean leaves such sites out.", "At 1 of the 6 sites it lies within the conduction band."]}, {"from_charge": "−1", "to_charge": "0", "above_valence_edge_in_hse06_ev": {"mean": 2.1, "standard_deviation": 0.08, "sites": 4}, "below_conduction_edge_in_hse06_ev": {"mean": 5.39, "standard_deviation": 0.11, "sites": 4}, "above_valence_edge_by_site_in_hse06_ev": [2.04, null, 2.22, null, 2.1, 2.05], "notes_on_hse06": ["At 2 of the 6 sites there is no value, as a carrier lay away from the defect, the orbital nearest the gap wasn't the defect's, the changed state wasn't found on it, or a calculation failed. The mean leaves such sites out."]}], "u_by_charge_in_hse06_ev": {"0": {"mean": -0.83, "standard_deviation": 0.88, "sites": 3}}, "states_in_hse06": [{"charge": "+1", "sites_where_it_is_the_lowest_of_the_charges_tried_somewhere_in_the_gap": 6, "sites_by_unpaired_electrons": {"0": 6}, "bonds_of_the_added_Cl": {"Si": {"mean_number": 1.8, "mean_length_angstrom": 2.16}}, "formation_energy_in_hse06_ev": {"mean": 0.47, "standard_deviation": 0.3, "sites": 6}, "formation_energy_in_r2scan_ev": {"mean": 1.3, "standard_deviation": 0.28, "sites": 6}}, {"charge": "0", "sites_by_where_its_carriers_lie": {"on or beside the defect": 3, "some trapped elsewhere in the film": 3}, "sites_where_it_is_the_lowest_of_the_charges_tried_somewhere_in_the_gap": 3, "sites_by_unpaired_electrons": {"1": 6}, "sites_by_element_with_most_spin": {"Si": 6}, "the_guests_spin_and_bonds_are_of": "the 3 of these sites with no carrier elsewhere", "spin_on_the_added_Cl_where_the_state_has_unpaired_electrons": {"mean": 0.1, "standard_deviation": 0.02, "sites": 3}, "bonds_of_the_added_Cl": {"Si": {"mean_number": 1.0, "mean_length_angstrom": 2.04}}, "formation_energy_in_hse06_ev": {"mean": 5.47, "standard_deviation": 0.41, "sites": 6}, "formation_energy_in_r2scan_ev": {"mean": 5.34, "standard_deviation": 0.4, "sites": 6}}, {"charge": "−1", "sites_by_where_its_carriers_lie": {"on or beside the defect": 5, "some trapped elsewhere in the film": 1}, "sites_where_it_is_the_lowest_of_the_charges_tried_somewhere_in_the_gap": 6, "sites_by_unpaired_electrons": {"0": 6}, "the_guests_spin_and_bonds_are_of": "the 5 of these sites with no carrier elsewhere", "bonds_of_the_added_Cl": {"Si": {"mean_number": 1.0, "mean_length_angstrom": 2.33}}, "formation_energy_in_hse06_ev": {"mean": 10.22, "standard_deviation": 0.83, "sites": 6}, "formation_energy_in_r2scan_ev": {"mean": 9.24, "standard_deviation": 0.81, "sites": 6}}], "film": {"cells": 6, "atoms_in_a_cell": {"O": 72, "Si": 36}, "atoms_of_all_its_cells_by_number_of_bonds_in_r2scan": {"O": {"2": 432}, "Si": {"4": 216}}, "density_in_r2scan_rvv10_g_per_cm3": 2.26, "static_dielectric_constant_in_r2scan": 3.8, "electronic_dielectric_constant_in_r2scan": 2.14, "gap_in_hse06_ev": 7.49, "gap_in_r2scan_ev": 6.37, "cells_found_to_trap_one_hole_stably_with_nothing_added_in_hse06": "2 of 6", "cells_found_to_trap_one_electron_stably_with_nothing_added_in_hse06": "1 of 6"}, "notes_on_the_results": {"warnings": ["HSE06 often shares a hole between two O in silica, as at five of our six sites of Al there, where spin resonance finds it on one."]}, "run_times": ["a batch of r²SCAN relaxations in our DFT code, 87 runs (108 atoms): 15 to 706 s each on 16 vCPUs (AMD EPYC, Intel Xeon).", "a batch of r²SCAN single points in our DFT code, 6 runs (108 atoms): 9 to 12 s each on 16 vCPUs (AMD EPYC).", "a batch of HSE06 relaxations in our DFT code, 32 runs (2 to 108 atoms): 10 to 980 s each on 16 vCPUs (AMD EPYC).", "a batch of HSE06 single points in our DFT code, 11 runs (108 atoms): 28 to 577 s each on 16 vCPUs (AMD EPYC)."]}